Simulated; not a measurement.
{"formula": "InMo4Se8", "space_group": "F-43m", "property": "electric field gradients and quadrupole couplings", "method": {"name": "r²SCAN", "program": "dft", "known_error": "In our tests on 74 crystals, none a known magnet or with a U, 83 quadrupole couplings lay typically 10% from the measured ones, but small ones can be far off, and in four salts with nearly degenerate d orbitals Fe's Mössbauer splittings were mostly 1.6 to 3 times too large."}, "notes": ["The gradients are for atoms at rest. Vzz is the tensor's principal value of largest size. A coupling is the size of eQVzz/h, for the isotope's tabulated quadrupole moment Q (Stone, IAEA, INDC(NDS)-0833, 2021). A site's number counts its element's sites in the structure's order.", "Spin–orbit coupling is left out, which can move the gradients at and beside In. In our tests it moved some heavy elements' by next to nothing, and Bi's in Bi₂Se₃ by over half.", "The remaining notes are on the crystal's structure and ground state.", "r²SCAN can choose the wrong magnetic order, or give one to a crystal that really has none."], "caution": "The crystal's structure or ground state is in some doubt; see the notes after the results.", "values": {"sites": {"In": {"Vzz_1e21_V_per_m2": 1.41, "asymmetry": 0.41, "isotope": "115In", "quadrupole_coupling_size_MHz": 26.3, "highest_NQR_line_MHz": 4.32}, "Mo": {"Vzz_1e21_V_per_m2": -2.47, "asymmetry": 0.58, "Vzz_axis": "along ⟨110⟩", "isotope": "95Mo", "quadrupole_coupling_size_MHz": 1.31, "highest_NQR_line_MHz": 0.372}, "Se1": {"Vzz_1e21_V_per_m2": 7.56, "asymmetry": 0.0}, "Se2": {"Vzz_1e21_V_per_m2": -8.65, "asymmetry": 0.27}}}, "structure": {"cell": {"a": 10.394}, "sites": [["In", "4a", 0, 0, 0], ["Mo", "16e", 0.4011, 0.4011, 0.4011], ["Se", "16e", 0.1411, 0.1411, 0.1411], ["Se", "16e", 0.6335, 0.6335, 0.6335]], "relaxed_in": "r²SCAN", "starting_structure": "a guess, made by putting other elements into another crystal's structure, and relaxing or resizing it with learned potentials"}, "ground_state": {"method": "r²SCAN", "program": "dft", "energy_above_hull_meV_per_atom": 36, "magnetic_order": "ferromagnetic", "kind_of_order_is_decided_in_this_method": false}, "notes_on_the_results": {"notes": ["By Löwdin's projections, Mo's d orbitals hold 5.18 electrons, and dxy + dx²−y² − (dxz + dyz)/2 − dz² is −0.08, with z along the axis of Vzz. These counts move charge from anions to cations, so they compare only between sites with like neighbours, and to about 0.03 electron. A positive imbalance makes Vzz more positive, but uneven p orbitals, which aren't counted, often outweigh it.", "The gradients are those of the magnetic state, whose order, uneven filling of the orbitals or slight distortion can give a site a gradient or an asymmetry that the structure's symmetry forbids. Where it makes a site's atoms differ, the largest is given. Vzz runs from −2.47 to −2.29 at Mo and from −8.65 to −7.86 at Se2. An NQR line leaves out the hyperfine field of that order, which would split it.", "The remaining notes are on the crystal's structure and ground state.", "The magnetic order is undecided, since the lowest states are too close to rank with confidence.", "A distortion to a lower symmetry strains the crystal by up to 1.0% and shifts atoms by up to 0.05 Å, which is averaged out in the structure that is given.", "In r²SCAN, a gap as narrow as this crystal's is often half the real one, or less."]}, "run_times": {"this_property": ["r²SCAN single point with electric field gradients (13 atoms, 5×5×5 k-mesh, spin-polarised): 2.6 min on 4 vCPUs (Intel Xeon).", "r²SCAN single point (13 atoms, 5×5×5 k-mesh, spin-polarised): 3.4 min on 4 vCPUs (Intel Xeon).", "Together these used 24 vCPU-minutes."]}}